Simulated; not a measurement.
{"formula": "VPd3", "space_group": "Pm-3m", "property": "lattice thermal conductivity", "of": {"temperature_K": 300}, "method": {"name": "the phonons' Boltzmann equation with three-phonon, four-phonon and isotope scattering but none by electrons or spins, and wave-like tunnelling between branches, on forces from r²SCAN", "program": "The DFT code, phono3py 4.13 and FourPhonon 1.3, with our own scripts for the force constants", "known_error": "In our test on six metals, against the lattice's part in published calculations that have the electrons' scattering, three came within 15% and three were about 2 to 4 times too high, and four carbides and nitrides that we checked for their high values were 4 to 9 times too high."}, "notes": ["The conductivity is a mean over directions, for the perfect lattice as it is at 0 K, whether or not that survives to this temperature.", "The force constants were fitted to the forces in 54 randomly displaced supercells, without the long-range forces of Born charges, which need a gap.", "The forces are those of the antiferromagnetic state that was calculated, at 0 K. Heat that the spins carry is left out, and so is their scattering of phonons. That scattering would lower the lattice's part, above all where the spins are disordered.", "In r²SCAN the crystal has no gap, or one of under 0.1 eV. Heat that electrons carry, which is most of a good metal's, is left out, and so is their scattering of phonons. In our test, InAs, InSb and black phosphorus, whose calculated gaps are under 0.1 eV, came within 13% of their measured conductivities. Cu, TiC and θ-TaN came within 15% of the lattice's part in published calculations that have that scattering, but W was 4 times as high. Al was about 2 to 3.5 times as high as published even without it. TiN, HfN, TaC and NbC, which were checked for their high values, were 4 to 9 times as high as published lattice parts.", "The strongest bonds set the cubic forces' share, which says little of a loosely held atom.", "The carriers' medians are weighted by the heat that each mode carries, and that of the free path needn't be the product of the other two. These medians follow whichever modes still carry the heat, so more scattering can raise them.", "Branches are counted from the lowest at each wavevector.", "The phonons' mesh has 3,375 wavevectors, and a listed mode's share of the heat is that of all its equivalent wavevectors together. The modes nearest Γ also stand for the longer waves that the mesh misses, so their shares, and those of the lowest frequencies, depend on the mesh.", "Tunnelling between branches is in the conductivity, and is left out of the shares of the heat and of the medians. Tunnelling isn't calculated again for any figure in grains, with one isotope or without four-phonon scattering.", "The grains' walls are taken to scatter every phonon.", "The heat capacity and the diffusivity too are the vibrations' alone.", "The supercells' electrons are smeared by 0.2 eV, which weakens any anomaly that comes from the Fermi surface.", "Wavevectors q are in the reciprocal axes of the conventional cell.", "The remaining notes are on the crystal's structure and ground state.", "r²SCAN can give a metal moments that are too large, or that the real one lacks, and can choose the wrong order."], "values": {"conductivity_W_per_m_K": 5.4, "isotopically_pure_conductivity_W_per_m_K": 5.5, "conductivity_in_100_nm_grains_W_per_m_K": 4.5, "lattice_thermal_diffusivity_mm2_per_s": 2.0, "isochoric_heat_capacity_MJ_per_m3_K": 2.72, "heat_carriers": {"median_free_path_nm": 8.3, "median_speed_km_per_s": 2.2, "median_lifetime_ps": 3.8, "percent_of_heat_capacity_that_carries_half_the_heat": 4.4}, "frequency_below_which_heat_is_carried_cm-1": {"50%": 88, "90%": 156}, "percent_of_heat_by_frequency_cm-1": {"0 to 20": 4, "20 to 40": 13, "40 to 60": 11, "60 to 80": 15, "80 to 100": 17, "100 to 120": 13, "120 to 140": 9, "140 to 160": 10, "160 to 180": 4, "over 180": 5}, "percent_of_heat_by_branch": {"1": 20, "2": 20, "3": 32, "4": 5, "5": 2, "6": 6, "7 to 12": 14}, "modes_that_carry_the_most_heat": [{"branch": 3, "at": "q = (1/15, 0, 0)", "equivalent_wavevectors": 6, "frequency_cm-1": 28, "speed_km_per_s": 4.7, "lifetime_ps": 61, "percent_of_heat": 6.2}, {"branch": 3, "at": "q = (1/15, 1/15, 0)", "equivalent_wavevectors": 12, "frequency_cm-1": 44, "speed_km_per_s": 5.1, "lifetime_ps": 16, "percent_of_heat": 3.3}, {"branch": 3, "at": "q = (2/15, 1/15, 0)", "equivalent_wavevectors": 24, "frequency_cm-1": 65, "speed_km_per_s": 4.7, "lifetime_ps": 7.3, "percent_of_heat": 1.9}, {"branch": 3, "at": "q = (1/5, 2/15, 1/15)", "equivalent_wavevectors": 48, "frequency_cm-1": 104, "speed_km_per_s": 3.7, "lifetime_ps": 5.4, "percent_of_heat": 1.6}, {"branch": 1, "at": "q = (2/15, 1/15, 0)", "equivalent_wavevectors": 24, "frequency_cm-1": 31, "speed_km_per_s": 3.2, "lifetime_ps": 13, "percent_of_heat": 1.6}, {"branch": 1, "at": "q = (1/15, 1/15, 0)", "equivalent_wavevectors": 12, "frequency_cm-1": 16, "speed_km_per_s": 2.0, "lifetime_ps": 48, "percent_of_heat": 1.5}, {"branch": 2, "at": "q = (1/15, 0, 0)", "equivalent_wavevectors": 6, "frequency_cm-1": 18, "speed_km_per_s": 3.2, "lifetime_ps": 32, "percent_of_heat": 1.4}, {"branch": 1, "at": "q = (1/15, 0, 0)", "equivalent_wavevectors": 6, "frequency_cm-1": 18, "speed_km_per_s": 3.2, "lifetime_ps": 32, "percent_of_heat": 1.4}], "heat_capacity_weighted_anharmonic_linewidth_percent_of_frequency": 1.7, "cubic_forces_at_classical_thermal_displacements_percent_of_harmonic": 17, "four_phonon_percent_of_heat_carrying_phonons_scattering": 9, "tunnelling_percent_of_conductivity": 4}, "structure": {"cell": {"a": 3.877}, "sites": [["V", "1a", 0, 0, 0], ["Pd", "3c", 0, 0.5, 0.5]], "relaxed_in": "r²SCAN", "starting_structure": "a calculated one from the Materials Project"}, "ground_state": {"method": "r²SCAN", "program": "dft", "energy_above_hull_meV_per_atom": 0, "magnetic_order": "antiferromagnetic"}, "notes_on_the_results": {"notes": ["The conductivity would be 10% higher without four-phonon scattering, and 2% lower in the relaxation-time approximation.", "Our own correction for the longest sound waves, which phono3py's mesh samples poorly, gives 6% of the conductivity.", "A separate calculation of its harmonic spectrum, by frozen waves, found no imaginary mode at its own wavevectors."]}, "run_times": {"this_property": ["Drawing of randomly displaced supercells: 1 s on 4 vCPUs (AMD EPYC).", "r²SCAN single point, 58 runs (spin-polarised): from 80 s (24 atoms, 60 k-points) to 9.3 min (40 atoms, 50 k-points) on 16 vCPUs, summing to 3.6 h.", "phono3py and FourPhonon, phonon Boltzmann transport with three-phonon scattering and randomly sampled four-phonon processes, after a fit of force constants to given forces (4 atoms, 3,375 three-phonon q-points): 1.9 min on 16 vCPUs (AMD EPYC).", "Together these used 58 vCPU-hours."]}}